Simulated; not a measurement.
{"layers_of": "Mo", "formula": "Mo", "series": "Only the coverage changes.", "face": "Mo₅Si₃(110)", "about": "Part of a network of reactions for the thermal atomic layer deposition of Mo5Si3 on itself. The slab was cut from the crystal at rev-vdW-DF2's lattice (a = 9.661, c = 4.905 Å), and is 6.8 Å thick, with its lowest 39% of atoms held and Si outermost. In rev-vdW-DF2 it had the lowest surface energy of 18 endings of 3 low-index faces that aren't polar, each in its smallest cell, at chemical potentials midway between those of the film's equilibria with its two neighbouring solids. In rev-vdW-DF2's tests of this slab with Cl, CO and an adatom, a finer k-mesh than the energies' moved an energy of adsorption by up to 0.01 eV (0.7%), a wider cell (where the site was the same) by 0.010 eV (0.5%), and more held layers by 0.11 eV (5.8%), where the percentages are of those energies' mean size.", "method": "Plane-wave PAW DFT in our DFT code. rev-vdW-DF2 made the structures and vibrations, from starts that learned potentials proposed, and r²SCAN+rVV10, optB88-vdW and RPBE are single points on those structures. optB88-vdW is close kin to rev-vdW-DF2, so their agreement shows little. RPBE has no dispersion, so it binds large fragments too weakly, to the slab and to each other. A star marks what is adsorbed. Energies are electronic, with no zero-point energy unless they say so. PET-MAD ran with D3 dispersion. The slab is Mo30Si24, with its lowest 21 atoms held, in a cell of 1.01 nm² by 22.5 Å, with a dipole correction. Its k-mesh is 2×2 shifted for structures and 3×3 for energies, which are extrapolated from a Gaussian smearing of 0.2 eV. Each energy had a search for lower electronic states. rev-vdW-DF2's also tested for a magnet, and the other methods have spin only where it found one. Each layer is the lowest that was found with every copy whole and touching the slab, and with no atom of the slab over about 1.8 Å from its site. It has to repeat with the cell, so an order that doesn't fit is missed. Copies may not come within bonding distance, of about 1.25 single bonds, except by metal, Si or B atoms, or as bare P. Nothing here tests a layer against breaking up, or against a compound of the film.", "known_errors": ["Against 9 binding energies of H, O and small molecules on Ru, Rh and Ir, derived from measurements, the mean absolute error was 0.33 eV (29% of the mean size) in rev-vdW-DF2, 0.49 (43%) in r²SCAN+rVV10, 0.33 (29%) in optB88-vdW and 0.29 (25%) in RPBE. In rev-vdW-DF2, all of them were too strong. RPBE's error is mostly that of NH₃ and two alkanes, which it binds too weakly or not at all. In rev-vdW-DF2, 7 differences between them of over 0.2 eV (0.61 on average) were 25% off, and 100% had the right sign. So rev-vdW-DF2 missed our pass mark (0.2 eV and 25%, with differences under 50% off and 85% right in sign). Trends between faces are barely tested. No measured case had a halogen, a precursor or a large ligand, or was on Mo or a compound.", "Against the 7 densest layers seen in vacuum on Ru and Rh, the mean absolute error was 0.10 of a layer (17% of the mean size) in rev-vdW-DF2, 0.14 (23%) in r²SCAN+rVV10, 0.10 (17%) in optB88-vdW and 0.08 (14%) in RPBE. Ours end where one more molecule binds by under 30 kT, partly at assumed temperatures, and Cl's and Br's were 56% and 31% too dense in rev-vdW-DF2, though slow sticking may limit the measured ones. Against 2 measured falls of binding with coverage on Ru, the mean absolute error was 0.18 eV (41% of the mean size) in rev-vdW-DF2, 0.15 (34%) in r²SCAN+rVV10, 0.18 (40%) in optB88-vdW and 0.07 (16%) in RPBE. So rev-vdW-DF2 met our pass mark (20% in the layers, and 0.2 eV and 50% in the falls). No measured case was of a large ligand, or on Mo or a compound.", "For 42 random fragments and faces, a search twice as long from another seed differed by 0.010 eV a copy on average over 216 counts (4% of their mean change with coverage), and 0.24 at worst, where no atom of the slab had moved by over 0.8 Å. Where one had, it was 0.037 eV a copy on average over 69 counts (11% of their mean change with coverage), and 0.23 at worst.", "In 54 random cases with no spin in the narrower cells, VASP's r²SCAN+rVV10 gave the changes in a copy's mean energy with coverage within 0.011 eV of this program's on average (2.4% of their mean size), and 0.05 eV at worst."], "search": "At each count the learned potential PET-MAD began 64 to 80 relaxations, of ordered and random arrangements and of changes to the lowest. Another learned potential also ranked the lowest, with short anneals. DFT relaxed up to 4 of each count, and a lower one may exist.", "reaction": "Mo(solid) → Mo*", "how_to_read": "A further copy's energy is the mean for those added since the row before. Structures have z from the clean slab's highest atom. Only the last listed copy vibrates, with everything else still, and it needn't be a typical one.", "clean_face_in_rev-vdW-DF2": {"sides_Å": [[10.04, 0.0], [-0.74, 10.01]], "repeats_of_its_smallest_cell": 3, "work_function_eV": 4.92, "highest_atoms_Å": "Mo 1.76 9.10 -2.03; Mo 5.35 5.76 -2.03; Mo 8.95 2.43 -2.03; Mo 5.74 2.58 -2.03; Mo 8.59 9.25 -2.03; Mo 2.15 5.92 -2.03; Si 4.12 0.83 -0.90; Si 6.97 7.51 -0.90; Si 0.53 4.17 -0.90; Mo 3.24 3.49 -1.02; Mo 6.84 0.16 -1.02; Mo -0.35 6.83 -1.02; Mo 1.40 1.51 -1.02; Mo 4.26 8.19 -1.02; Mo 7.85 4.85 -1.02; Si 0.16 9.18 0.00; Si 3.75 5.84 0.00; Si 7.34 2.50 0.00; Si 1.95 7.51 0.00; Si 5.55 4.17 0.00; Si 9.14 0.83 0.00"}, "layers": [{"copies": 1, "per_nm²": 1.0, "each_further_copy_eV": {"rev-vdW-DF2": 1.62, "r²SCAN+rVV10": 1.6, "optB88-vdW": 1.6, "RPBE": 1.41, "range": "0.21 eV, 13% of their mean size (0.02 eV without RPBE)", "signs": "agree"}, "in_rev-vdW-DF2": {"copies_by_their_bonds": {"Mo to 3 Mo and 3 Si": 1}, "bonds_to_the_slab_Å": {"Mo–Mo": "2.83 to 2.98", "Mo–Si": "2.36 to 2.41"}, "mean_bader_charge_e": 0.02, "work_function_eV": 4.53, "largest_move_of_a_slab_atom_Å": 0.15, "the_last_copy's_wavenumbers_cm-1": "115 181 207", "structure_Å": "Mo 5.17 1.97 0.68"}}, {"copies": 4, "per_nm²": 4.0, "each_further_copy_eV": {"rev-vdW-DF2": 0.9, "r²SCAN+rVV10": 0.97, "optB88-vdW": 0.88, "RPBE": 0.84, "range": "0.13 eV, 14% of their mean size (0.09 eV without RPBE)", "signs": "agree"}, "mean_of_all_copies_eV": {"rev-vdW-DF2": 1.08, "r²SCAN+rVV10": 1.13, "optB88-vdW": 1.06, "RPBE": 0.99}, "in_rev-vdW-DF2": {"copies_by_their_bonds": {"Mo to 3 Mo and 3 Si": 2, "Mo to 2 Mo and 1 Si": 2}, "bonds_to_the_slab_Å": {"Mo–Mo": "2.44 to 3.06", "Mo–Si": "2.40 to 3.14"}, "to_the_nearest_other_copy_Å": "2.67 to 2.68", "contacts_of_bonding_length_between_copies": {"Mo–Mo": 5}, "mean_bader_charge_e": 0.1, "work_function_eV": 4.2, "largest_move_of_a_slab_atom_Å": 0.22, "the_last_copy_is_bonded": "Mo to 3 Mo and 3 Si", "the_last_copy's_wavenumbers_cm-1": "131 156 207", "structure_Å": "Mo 7.90 8.51 0.85; Mo 5.29 9.07 1.01; Mo 8.66 5.95 1.01; Mo 6.04 6.51 0.85"}}, {"copies": 6, "per_nm²": 6.0, "each_further_copy_eV": {"rev-vdW-DF2": 0.6, "r²SCAN+rVV10": 0.57, "optB88-vdW": 0.61, "RPBE": 0.47, "range": "0.14 eV, 25% of their mean size (0.04 eV without RPBE)", "signs": "agree"}, "mean_of_all_copies_eV": {"rev-vdW-DF2": 0.92, "r²SCAN+rVV10": 0.94, "optB88-vdW": 0.91, "RPBE": 0.81}, "in_rev-vdW-DF2": {"copies_by_their_bonds": {"Mo to 3 Mo and 3 Si": 4, "Mo to 1 Mo and 2 Si": 1, "Mo to 2 Mo and 2 Si": 1}, "bonds_to_the_slab_Å": {"Mo–Mo": "2.49 to 3.15", "Mo–Si": "2.41 to 3.19"}, "to_the_nearest_other_copy_Å": "2.51 to 2.52", "contacts_of_bonding_length_between_copies": {"Mo–Mo": 9}, "mean_bader_charge_e": 0.07, "work_function_eV": 4.42, "largest_move_of_a_slab_atom_Å": 0.26, "the_last_copy_is_bonded": "Mo to 3 Mo and 3 Si", "the_last_copy's_wavenumbers_cm-1": "157 164 190", "structure_Å": "Mo 2.53 9.85 0.85; Mo 5.10 1.77 0.87; Mo 7.11 0.45 1.62; Mo 4.64 8.60 1.40; Mo 6.05 6.59 0.85; Mo 7.83 8.55 0.87"}}, {"copies": 8, "per_nm²": 8.0, "each_further_copy_eV": {"rev-vdW-DF2": 0.7, "r²SCAN+rVV10": 0.75, "optB88-vdW": 0.7, "RPBE": 0.7, "range": "0.05 eV, 7% of their mean size (0.05 eV without RPBE)", "signs": "agree"}, "mean_of_all_copies_eV": {"rev-vdW-DF2": 0.86, "r²SCAN+rVV10": 0.9, "optB88-vdW": 0.86, "RPBE": 0.79}, "in_rev-vdW-DF2": {"copies_by_their_bonds": {"Mo to 3 Mo and 3 Si": 4, "Mo to 2 Mo and 1 Si": 2, "Mo to 2 Mo": 1, "Mo to 1 Mo and 2 Si": 1}, "bonds_to_the_slab_Å": {"Mo–Mo": "2.44 to 3.19", "Mo–Si": "2.42 to 3.17"}, "to_the_nearest_other_copy_Å": "2.48 to 2.64", "contacts_of_bonding_length_between_copies": {"Mo–Mo": 13}, "mean_bader_charge_e": 0.07, "work_function_eV": 4.06, "largest_move_of_a_slab_atom_Å": 0.25, "the_last_copy_is_bonded": "Mo to 3 Mo and 3 Si", "the_last_copy's_wavenumbers_cm-1": "148 182 206", "structure_Å": "Mo 5.10 9.35 1.04; Mo 2.18 2.35 1.22; Mo 9.63 3.23 0.91; Mo 4.93 1.95 0.85; Mo 3.25 -0.16 0.91; Mo 3.80 4.09 1.90; Mo 8.94 5.78 1.04; Mo 1.58 5.06 0.85"}}, {"copies": 10, "per_nm²": 9.9, "each_further_copy_eV": {"rev-vdW-DF2": 0.46, "r²SCAN+rVV10": 0.43, "optB88-vdW": 0.49, "RPBE": 0.41, "range": "0.08 eV, 18% of their mean size (0.06 eV without RPBE)", "signs": "agree"}, "mean_of_all_copies_eV": {"rev-vdW-DF2": 0.78, "r²SCAN+rVV10": 0.8, "optB88-vdW": 0.79, "RPBE": 0.71}, "in_rev-vdW-DF2": {"copies_by_their_bonds": {"Mo to 3 Mo and 3 Si": 5, "Mo to 2 Mo and 1 Si": 2, "Mo to 1 Mo and 2 Si": 2, "Mo to 2 Mo": 1}, "bonds_to_the_slab_Å": {"Mo–Mo": "2.42 to 3.31", "Mo–Si": "2.43 to 3.09"}, "to_the_nearest_other_copy_Å": "2.39 to 2.82", "contacts_of_bonding_length_between_copies": {"Mo–Mo": 21}, "mean_bader_charge_e": 0.06, "work_function_eV": 4.41, "largest_move_of_a_slab_atom_Å": 0.32, "the_last_copy_is_bonded": "Mo to 1 Mo and 2 Si", "the_last_copy's_wavenumbers_cm-1": "124 145 204", "structure_Å": "Mo 5.27 9.13 1.01; Mo 8.68 5.95 1.22; Mo 5.98 6.40 0.97; Mo 9.52 3.27 0.91; Mo 2.51 9.82 0.95; Mo 4.91 1.95 0.93; Mo 1.53 4.97 0.93; Mo 2.18 2.36 1.22; Mo 3.93 4.12 1.91; Mo 7.18 4.23 1.92"}}, {"copies": 12, "per_nm²": 11.9, "each_further_copy_eV": {"rev-vdW-DF2": -0.01, "r²SCAN+rVV10": -0.02, "optB88-vdW": 0.03, "RPBE": -0.02, "range": "0.05 eV, of values near zero (0.05 eV without RPBE)", "signs": "too near zero to tell"}, "mean_of_all_copies_eV": {"rev-vdW-DF2": 0.65, "r²SCAN+rVV10": 0.67, "optB88-vdW": 0.66, "RPBE": 0.59}, "in_rev-vdW-DF2": {"copies_by_their_bonds": {"Mo to 3 Mo and 3 Si": 6, "Mo to 2 Mo": 3, "Mo to 1 Mo and 2 Si": 3}, "bonds_to_the_slab_Å": {"Mo–Mo": "2.58 to 3.44", "Mo–Si": "2.42 to 2.59"}, "to_the_nearest_other_copy_Å": "2.47 to 2.68", "contacts_of_bonding_length_between_copies": {"Mo–Mo": 29}, "mean_bader_charge_e": 0.06, "work_function_eV": 4.49, "largest_move_of_a_slab_atom_Å": 0.34, "the_last_copy_is_bonded": "Mo to 1 Mo and 2 Si", "the_last_copy's_wavenumbers_cm-1": "123 128 199", "structure_Å": "Mo 5.15 9.05 1.26; Mo 8.90 5.98 1.30; Mo 6.28 6.28 0.99; Mo 9.39 3.38 0.99; Mo 2.54 9.94 0.96; Mo 5.07 1.86 0.96; Mo 1.55 5.05 0.96; Mo 2.19 2.47 1.26; Mo 3.97 4.05 1.92; Mo 7.04 3.98 1.95; Mo 7.77 8.59 0.96; Mo 7.34 0.92 1.92"}}, {"copies": 15, "per_nm²": 14.9, "each_further_copy_eV": {"rev-vdW-DF2": 0.24, "r²SCAN+rVV10": 0.22, "optB88-vdW": 0.28, "RPBE": 0.19, "range": "0.09 eV, 39% of their mean size (0.06 eV without RPBE)", "signs": "agree"}, "mean_of_all_copies_eV": {"rev-vdW-DF2": 0.57, "r²SCAN+rVV10": 0.58, "optB88-vdW": 0.58, "RPBE": 0.51}, "in_rev-vdW-DF2": {"copies_by_their_bonds": {"Mo to 3 Mo and 3 Si": 6, "Mo to 1 Mo and 2 Si": 6, "Mo to 2 Mo": 3}, "bonds_to_the_slab_Å": {"Mo–Mo": "2.64 to 3.21", "Mo–Si": "2.46 to 2.57"}, "to_the_nearest_other_copy_Å": "2.44 to 2.80", "contacts_of_bonding_length_between_copies": {"Mo–Mo": 45}, "mean_bader_charge_e": 0.05, "work_function_eV": 4.64, "largest_move_of_a_slab_atom_Å": 0.2, "the_last_copy_is_bonded": "Mo to 3 Mo and 3 Si", "the_last_copy's_wavenumbers_cm-1": "139 159 175", "structure_Å": "Mo 5.17 9.18 1.37; Mo 8.77 5.84 1.69; Mo 2.32 2.50 1.69; Mo 6.01 6.46 1.04; Mo 9.60 3.13 1.04; Mo 2.40 9.81 1.04; Mo 7.62 0.99 1.92; Mo 0.37 7.63 1.90; Mo 3.99 4.28 1.90; Mo 7.10 4.07 1.90; Mo 10.72 0.71 1.90; Mo 3.48 7.35 1.92; Mo 7.95 8.54 1.04; Mo 1.49 5.21 1.04; Mo 5.08 1.89 1.04"}}, {"copies": 16, "per_nm²": 15.9, "each_further_copy_eV": {"rev-vdW-DF2": 2.49, "r²SCAN+rVV10": 2.75, "optB88-vdW": 2.35, "RPBE": 2.59, "range": "0.40 eV, 16% of their mean size (0.40 eV without RPBE)", "signs": "agree"}, "mean_of_all_copies_eV": {"rev-vdW-DF2": 0.69, "r²SCAN+rVV10": 0.71, "optB88-vdW": 0.69, "RPBE": 0.64}, "in_rev-vdW-DF2": {"copies_by_their_bonds": {"Mo to 1 Mo and 2 Si": 5, "Mo to 3 Mo and 3 Si": 5, "Mo to 2 Mo": 2, "Mo to 2 Si": 2, "Mo to 2 Mo and 3 Si": 1, "Mo to 2 Mo and 2 Si": 1}, "bonds_to_the_slab_Å": {"Mo–Mo": "2.52 to 3.41", "Mo–Si": "2.40 to 3.05"}, "to_the_nearest_other_copy_Å": "2.44 to 2.70", "contacts_of_bonding_length_between_copies": {"Mo–Mo": 45}, "mean_bader_charge_e": 0.04, "work_function_eV": 4.61, "largest_move_of_a_slab_atom_Å": 0.25, "the_last_copy_is_bonded": "Mo to 3 Mo and 3 Si", "the_last_copy's_wavenumbers_cm-1": "164 175 198", "structure_Å": "Mo 7.20 3.88 2.00; Mo 3.37 7.25 2.00; Mo 4.88 1.81 1.08; Mo 1.07 5.44 1.18; Mo 8.58 5.96 1.55; Mo 5.19 9.04 1.72; Mo 7.83 8.53 1.00; Mo 7.26 1.08 1.98; Mo 0.43 7.92 2.05; Mo 1.45 1.25 1.70; Mo 9.66 3.20 1.10; Mo 2.67 9.63 0.97; Mo 8.85 10.07 2.66; Mo 4.70 4.83 2.45; Mo 2.80 3.46 1.33; Mo 5.97 6.46 1.00"}}, {"copies": 18, "per_nm²": 17.9, "each_further_copy_eV": {"rev-vdW-DF2": 1.0, "r²SCAN+rVV10": 1.19, "optB88-vdW": 0.98, "RPBE": 1.05, "range": "0.21 eV, 20% of their mean size (0.21 eV without RPBE)", "signs": "agree"}, "mean_of_all_copies_eV": {"rev-vdW-DF2": 0.72, "r²SCAN+rVV10": 0.77, "optB88-vdW": 0.73, "RPBE": 0.68}, "in_rev-vdW-DF2": {"copies_by_their_bonds": {"Mo to 2 Si": 6, "Mo to 2 Mo and 2 Si": 6, "Mo to 3 Mo and 3 Si": 3, "Mo to 1 Mo and 2 Si": 3}, "bonds_to_the_slab_Å": {"Mo–Mo": "2.72 to 3.22", "Mo–Si": "2.51 to 3.19"}, "to_the_nearest_other_copy_Å": "2.38 to 2.61", "contacts_of_bonding_length_between_copies": {"Mo–Mo": 54}, "mean_bader_charge_e": 0.03, "work_function_eV": 4.33, "largest_move_of_a_slab_atom_Å": 0.3, "the_last_copy_is_bonded": "Mo to 1 Mo and 2 Si", "the_last_copy's_wavenumbers_cm-1": "144 162 169", "structure_Å": "Mo 3.22 6.78 2.43; Mo 3.79 9.39 1.30; Mo 2.66 1.07 1.25; Mo 1.65 5.30 0.97; Mo 8.10 8.64 0.97; Mo 5.52 7.75 1.25; Mo 0.94 2.71 1.30; Mo 5.25 1.97 0.97; Mo 8.81 2.11 2.98; Mo 5.22 5.45 2.98; Mo 7.27 0.50 1.90; Mo 9.11 4.41 1.25; Mo 7.38 6.05 1.30; Mo 3.68 3.84 1.90; Mo 6.82 3.44 2.43; Mo 0.37 0.10 2.44; Mo 1.62 8.78 2.98; Mo 0.08 7.18 1.90"}}], "denser_layers": "With 20 copies DFT's relaxations left no such layer: a copy rose out of contact with the slab (1 start). So the last row is where the search ended, and a real layer may saturate before or after it.", "unevenness": "In rev-vdW-DF2 these counts lie above patches of a thinner and a denser layer: 4 (2.05 eV a cell), 6 (2.10 eV a cell), 8 (2.37 eV a cell), 10 (2.14 eV a cell), 12 (0.99 eV a cell), 16 (0.99 eV a cell). Either the copies gather into islands, or the cell or the search missed a lower arrangement.", "lower_structures": ["In rev-vdW-DF2, with 16 in the cell, a start in which a copy rose out of contact with the slab ended 1.77 eV a cell lower, so that layer is at best metastable."], "whether_the_methods_agree_on_further_copies": {"margin_eV": 0.05, "on_each_member's_sign": {"agree": 8, "disagree": 0, "too_close_to_tell": 1}, "on_each_pair's_order": {"agree": 36, "disagree": 0}}, "run_times": ["a search for a fragment's layers with the learned potential PET-MAD (76 atoms): 3,733 s on 16 vCPUs (AMD EPYC).", "anneals by molecular dynamics, and relaxations with a learned potential, and not DFT, 10 runs (55 to 74 atoms): 71 to 138 s each on one shared H100.", "relaxations with a learned potential, and not DFT, 10 runs (55 to 74 atoms): 1 to 4 s each on one shared H100.", "rev-vdW-DF2 relaxation of a slab in our DFT code, 36 runs (54 to 74 atoms): 20 to 871 s each on 16 vCPUs (AMD EPYC, Intel Xeon).", "rev-vdW-DF2 single point on a slab in our DFT code, with a search for lower electronic states, 11 runs (54 to 72 atoms): 14 to 597 s each on 16 vCPUs (AMD EPYC, Intel Xeon).", "r²SCAN+rVV10 single point on a slab in our DFT code, with a search for lower electronic states, 10 runs (54 to 72 atoms): 79 to 542 s each on 16 vCPUs (AMD EPYC, Intel Xeon).", "optB88-vdW single point on a slab in our DFT code, with a search for lower electronic states, 10 runs (54 to 72 atoms): 19 to 182 s each on 16 vCPUs (AMD EPYC, Intel Xeon).", "RPBE single point on a slab in our DFT code, with a search for lower electronic states, 10 runs (54 to 72 atoms): 16 to 71 s each on 16 vCPUs (AMD EPYC, Intel Xeon).", "rev-vdW-DF2 force constants of an adsorbate by finite differences in our DFT code, 9 runs (55 to 72 atoms): 58 to 174 s each on 16 vCPUs (AMD EPYC, Intel Xeon)."]}